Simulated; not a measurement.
{"formula": "K6IBr3Cl2", "space_group": "C2/m", "property": "spin–orbit splittings at the band edges", "method": {"name": "r²SCAN with spin–orbit coupling", "program": "dft", "known_error": "In our tests on 11 semiconductors with no atom heavier than tellurium, r²SCAN's split-off energies were typically 5% under the measured ones (in Carrier and Wei, arXiv:cond-mat/0403409), while its gaps are usually too narrow, and its spin splittings have had only one test against measurement (Sakano et al., arXiv:1205.3005)."}, "notes": ["The bands, and so the gap, were made self-consistent with spin–orbit coupling, with no atom moved.", "The crystal has an inversion, which with time reversal keeps every level twofold, so no band's spins are split.", "The remaining notes are on the crystal's structure and ground state.", "The gap of a halide in r²SCAN+rVV10 is typically 25 to 35% too narrow, by our tests.", "With spin–orbit coupling a gap in r²SCAN+rVV10 is usually too narrow, so it needn't be nearer the real one than the gap without."], "values": {"r²SCAN_gap_without_the_coupling_eV": 4.91, "r²SCAN_gap_with_the_coupling_eV": 4.72, "valence_top_at": "Γ", "conduction_bottom_at": "Γ", "valence_spin_splitting_meV": 0, "valence_spin_splitting_coefficient_α_eV_Å": 0, "conduction_spin_splitting_meV": 0, "conduction_spin_splitting_coefficient_α_eV_Å": 0}, "structure": {"cell": {"a": 7.997, "b": 13.841, "c": 7.993, "beta": 109.59}, "sites": [["K", "4i", 0.2708, 0, 0.7542], ["K", "8j", 0.2406, 0.3233, 0.7523], ["I", "2a", 0, 0, 0], ["Br", "2d", 0, 0.5, 0.5], ["Br", "4h", 0, 0.161, 0.5], ["Cl", "4g", 0, 0.3327, 0]], "relaxed_in": "r²SCAN+rVV10", "starting_structure": "a calculated one from the Alexandria database"}, "ground_state": {"method": "r²SCAN+rVV10", "program": "dft", "energy_above_hull_meV_per_atom": 14, "magnetic_order": "none"}, "notes_on_the_results": {"notes": ["Without the coupling, the valence edge at Γ has three levels within 200 meV. With it, the second pair of levels there lies 150 meV lower than the first, and the third 577 meV lower. The closest fit to one threefold level has a split-off energy of 481 meV. That doesn't count as a value, since without the coupling another level lies 429 meV lower, and the coupling here may be strong enough to mingle the two.", "Without the coupling, the conduction edge isn't a threefold level that lies clear of the other bands, so it gets no split-off energy."]}, "run_times": {"this_property": ["r²SCAN single point, 2 runs (12 atoms): 10 s (3×3×3 k-mesh) and 31 s (96 k-points) on 4 vCPUs (Intel Xeon).", "r²SCAN single point with band energies (12 atoms, 3×3×3 k-mesh, bands at 80 k-points): 13 s on 16 vCPUs (Intel Xeon).", "r²SCAN single point with band energies (12 atoms, 3×3×3 k-mesh, bands at 5 k-points): 13 s on 4 vCPUs (Intel Xeon).", "r²SCAN+SOC single point with band energies (12 atoms, 3×3×3 k-mesh, with a search for the band edges over many further k-points): 20 s on 16 vCPUs (Intel Xeon).", "Together these used 12 vCPU-minutes."]}}